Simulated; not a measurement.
{"formula": "MoN2", "space_group": "P6_3/mmc", "property": "point defect", "of": {"defect": "Si on N's site"}, "method": {"name": "r²SCAN supercell at one k-point, searched from several starting structures in PBEsol, corrected for its size, and set against HSE06's band edges", "program": "VASP 6.6.1, with our DFT code for the band edges and the permittivity, and pydefect 0.10.1 for the correction", "known_error": "Twenty-four acceptors' levels were 0.26 eV from measured ones on average, and mostly too deep; formation energies were 0.5 eV off for Schottky and Frenkel pairs, nearly all in halides, and a like calculation of neutral oxygen vacancies was 0.8 eV off."}, "notes": ["Charges from +3 to −3 were calculated, in a supercell of 72 atoms whose images lie 9.7 Å apart. There, at one mean-value k-point, away from Γ, VASP relaxed 21 defect structures with PBEsol, and then, with r²SCAN, the best at each charge that the defect held. A relaxation stops, often at its first step in the second functional, once it is predicted to gain under 4 meV more in the first or 8 meV in the second, and that gain is counted. One that runs out of steps may have up to 50 meV left. The size correction (after Kumagai and Oba) uses a static permittivity of 13.0 to 17.4 by axis.", "Only the nearest neighbours are listed, so longer bonds may be left out.", "The remaining notes are on the crystal's structure and ground state.", "The gap in r²SCAN is typically 20 to 30% too narrow, by our tests."], "caution": "Some of these results are doubtful; see the notes after them.", "structure": {"cell": {"a": 2.912, "c": 7.715}, "sites": [["Mo", "2c", "1/3", "2/3", 0.25], ["N", "4e", 0, 0, 0.0893]], "relaxed_in": "r²SCAN", "starting_structure": "a calculated one from the Open Quantum Materials Database"}, "values": {"host_band_gap_eV": 1.58, "stable_charges": [0, -1], "transition_levels": [{"charges": "0/-1", "above_valence_band_eV": 0.03, "below_conduction_band_eV": 1.55, "kind": "shallow acceptor"}], "formation_energy_with_fermi_level_at_valence_band_top_eV": {"+1": 7.28, "0": 7.15, "-1": 7.18}, "formation_energy_with_fermi_level_in_mid_gap_eV": 6.39, "growth_for_these_energies": {"chemical_potentials_from_elements_at_0_K_eV": {"Si": -3.2, "N": 0.0}, "in_equilibrium_with": ["the phases into which the crystal would decompose, in its place", "solid Mo₅N₆ (structure by analogy)", "solid MoSi₂N₄ from our own calculations"]}}, "ground_state": {"method": "r²SCAN", "program": "our DFT code", "energy_above_hull_meV_per_atom": 32, "magnetic_order": "none"}, "notes_on_the_results": {"notes": ["Aligned by the mean electrostatic potential, HSE06's valence-band top lies 0.30 eV below r²SCAN's, and its conduction-band bottom 0.06 eV above r²SCAN's, whose gap is 1.23 eV with the supercell's settings. Unless it is said below, a deep level stays put while those edges move, so its depth changes by that edge's shift.", "The level (0/−1) is shallow: no deeper state of its hole was found by a search that began in PBEsol, and a hydrogen-like model with a calculated band mass of 0.52 free-electron masses binds it by roughly 0.028 eV. No positive state was found to be stable in the gap (though the crossing (+1/−1) lies only 0.05 eV inside the valence band).", "At a charge of −1, it has 1 N at 1.61 Å, where N had 1 N at 1.38 Å.", "At a charge of +1 it or the atoms near it can rearrange, but the best such structure that was found misses being stable by 0.12 eV where it comes nearest: it has 1 N at 1.60 Å, where N had 1 N at 1.38 Å, and lies 0.6 Å off the site.", "By these energies the crystal can't form from N₂ at 1000 K and 1 bar (−1.03 eV for N), so, of the growths that its competing phases allow, the one that needs the least of that gas is taken, whether or not it is the best. These energies put the crystal 27 meV per atom above its competing phases of other formulas, which is within the functional's error, so it is taken as level with them, which narrows the chemical potentials' range or fixes them.", "With the Fermi level at the valence-band top, the formation energy is 7.99 eV at a charge of +3 and 7.60 eV at +2. By these runs those charges are never stable, and in a larger cell the defect may not keep them.", "The supercell's shape and volume were held, and the strain around this Si reaches its images, so the formation energies may be too high or too low."]}, "run_times": {"this_property": ["Our DFT code, r²SCAN single point (6 atoms, 192 k-points): 5 s on 4 vCPUs (AMD EPYC).", "Our DFT code, HSE06 single point (6 atoms, 324 k-points): 10 s on 16 vCPUs (AMD EPYC).", "Our DFT code, r²SCAN single point with band energies (6 atoms, 400 k-points, bands at 4 k-points): 5 s on 4 vCPUs (AMD EPYC).", "Our DFT code, r²SCAN DFPT Γ-point phonons, permittivity and Born charges with their ground state (6 atoms, 484 k-points, further k-points of its own for the field's response): 13 s on 16 vCPUs (AMD EPYC).", "pydefect, finite-size charge corrections, 22 runs: 2 to 3 s each on 4 vCPUs (Intel Xeon), summing to 45 s.", "Its runs, timed or not, include those on the perfect crystal, and any on an element, but not those behind its hull of competing phases."]}}